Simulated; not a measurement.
{"formula": "Sr5Au2O8", "space_group": "I4/mmm", "property": "band gap", "method": {"name": "HSE06, without phonons or spin–orbit coupling, but for the values that name the coupling", "program": "dft", "known_error": "In our one test on a compound with trivalent Cu, Ag or Au, the mixed-valent AgO, HSE06's gap was a few tenths of an eV narrower than the measured one, though it often overstates other metals' gaps between d levels."}, "notes": ["If this gap lies between the filled and the empty d levels of Au, excitations within that shell can absorb light far below it.", "The change that spin–orbit coupling makes to the gap is from HSE06 made self-consistent with it.", "Coordinates of k are in the reciprocal axes of the conventional cell."], "values": {"band_gap_eV": 2.98, "gap_type": "direct", "valence_top_at": "zone-boundary point k = (1, 0, 0)", "conduction_bottom_at": "zone-boundary point k = (1, 0, 0)", "least_direct_gap_eV": 2.98, "band_gap_with_spin_orbit_eV": 2.96, "least_direct_gap_with_spin_orbit_eV": 2.96}, "structure": {"cell": {"a": 8.315, "c": 6.526}, "sites": [["Sr", "2a", 0, 0, 0], ["Sr", "8h", 0.2774, 0.2774, 0], ["Au", "4d", 0, 0.5, 0.25], ["O", "16n", 0, 0.2565, 0.2385]], "relaxed_in": "r²SCAN", "starting_structure": "a calculated one from the Materials Project"}, "ground_state": {"method": "r²SCAN", "program": "dft", "energy_above_hull_meV_per_atom": 0, "band_gap_eV": 1.73, "band_gap_with_spin_orbit_eV": 1.71, "magnetic_order": "none"}, "notes_on_the_results": {"notes": ["In hindsight, the test on AgO probably shows no error of HSE06's."]}, "run_times": {"this_property": ["HSE06 single point with band energies, 2 runs (15 atoms): 17 s (3×3×3 k-mesh, bands at 1 k-point) and 20 s (45 k-points, bands at 4 k-points) on 16 vCPUs (AMD EPYC).", "HSE06+SOC single point with band energies (15 atoms, 3×3×3 k-mesh, bands at 1 k-point): 1.9 min on 16 vCPUs (AMD EPYC).", "Together these used 39 vCPU-minutes."]}}